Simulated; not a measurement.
{"material": "amorphous Ho₀.₇Ta₀.₃O₁.₈ on 4H-SiC", "family": "amorphous insulators on GaN and silicon carbide", "design": {"channel": "4H-SiC", "host": "Ho", "guest": "Ta", "share": 0.3, "nitrogen": 0}, "what": "one cell of amorphous Ho₀.₇Ta₀.₃O₁.₈", "formula": "Ho24Ta10O61", "method": "Quenched from the melt with the learned potential PET-MAD, which also gave the vibrations, and relaxed with its cell in r²SCAN (our DFT code). The gap with vibrations is from one snapshot, so its difference from the gap at rest is noisy. A gap is at Γ. It passes over one filled level for every 20 anions, and up to as many empty ones that are spread over fewer than ten atoms. The optical permittivity is from r²SCAN in VASP.", "check_against_measurements": {"summary": "Barriers for holes were compared with 18 photoemission values from three groups, mostly of simple oxides on GaN. A change of insulator within one group's values was 0.63 eV off, against 1.03 eV for predicting no change, but among the metal oxides alone it was hardly better than predicting no change. Barriers for electrons failed the same check (1.6 eV off, no better than no change), and oxynitrides, the interface's own dipole and the other properties are unchecked.", "properties": {"barrier for holes": {"bar": "missed, with an error in a change of 0.63 eV, where 0.5 was allowed and predicting no change gives 1.03", "least_change_taken_as_resolved": "0.65 eV"}}, "failed": {"barrier for electrons": "an error in a change of 1.63 eV, against a bar of 0.50 and 1.60 for predicting no change"}}, "known_limit": "Against 12 measured cases on GaN and SiC, ten of this method's conduction edges were within about 0.8 eV, as often high as low. MgO's was about 3 eV too low, and that of an oxide of Al and Ti 1.5 eV too high. So a change in the barrier for electrons between insulators was no better than predicting none. Where our DFT code holds a lanthanide's 4f shell in the core, it uses pslibrary's PAW files with an added f projector. That projector was set by agreement with VASP, so a repeat in VASP isn't wholly independent.", "caveats": ["The learned potential treated Ho as Y. DFT has Ho with its 4f shell in the core, so the edges leave out any 4f levels.", "By our own rule, a cell is partly crystallised if its cations' strongest Bragg peak is over half a perfect crystal's. Glassy ones have 0.15 to 0.4 of it, and some lie between.", "The hybrid's gaps of these glasses can miss those of real films by about 2 eV either way. Silica's is 9.9 eV against a measured 8.9 (Afanas'ev and Stesmans, 2000), and MgO's barriers on GaN are 2.3 eV for holes and 0.1 for electrons, against a measured 1.2 and 2.8 (Supardan and colleagues, 2019)."], "quench_ps": 13.8, "partly_crystallised": false, "density_g_cm3": 8.328, "optical_permittivity_zz": 3.899, "gap_ev": {"r2scan": 4.194, "hse06": 5.26, "dielectric_dependent_pbe0": 6.082, "dielectric_dependent_pbe0_with_vibrations": 6.208}, "cations": {"Ho": {"anions_around": 6.708, "median_bond_angstrom": 2.294}, "Ta": {"anions_around": 5.7, "median_bond_angstrom": 1.958}}, "largest_force_left_ev_angstrom": 0.031, "structure_from_learned_potential": {"lattice_angstrom": [[11.1, 0.0, 0.0], [0.0, 11.1, 0.0], [0.0, 0.0, 11.1]], "sites_fractional": [["O", 0.3879, 0.0171, 0.589], ["Ho", 0.538, 0.6638, 0.7243], ["O", 0.1467, 0.7397, 0.4083], ["O", 0.5785, 0.4536, 0.8306], ["Ho", 0.5295, 0.2063, 0.4719], ["Ho", 0.0347, 0.6708, 0.057], ["O", 0.7923, 0.1505, 0.3228], ["O", 0.6904, 0.9017, 0.1581], ["O", 0.8497, 0.9096, 0.3333], ["O", 0.1669, 0.8899, 0.6384], ["Ho", 0.5776, 0.9926, 0.0245], ["O", 0.4347, 0.7042, 0.4953], ["Ta", 0.8021, 0.7788, 0.8811], ["O", 0.9324, 0.5464, 0.9356], ["Ta", 0.2751, 0.3673, 0.3806], ["Ho", 0.5529, 0.5644, 0.4052], ["Ho", 0.081, 0.5681, 0.3382], ["O", 0.714, 0.9205, 0.8865], ["Ho", 0.0498, 0.8756, 0.3027], ["O", 0.9272, 0.8675, 0.5632], ["Ta", 0.2361, 0.9366, 0.0564], ["Ho", 0.7601, 0.7282, 0.2342], ["O", 0.6907, 0.3056, 0.5424], ["O", 0.6366, 0.8232, 0.6441], ["O", 0.1312, 0.8203, 0.1292], ["O", 0.0832, 0.0922, 0.6986], ["O", 0.2215, 0.0522, 0.9392], ["O", 0.0735, 0.3768, 0.716], ["O", 0.247, 0.2793, 0.2011], ["O", 0.077, 0.3483, 0.3646], ["Ho", 0.973, 0.5511, 0.7476], ["O", 0.3552, 0.5646, 0.7159], ["O", 0.4902, 0.413, 0.0592], ["O", 0.9586, 0.2813, 0.9593], ["O", 0.7277, 0.1212, 0.0776], ["O", 0.929, 0.2494, 0.5424], ["O", 0.0569, 0.0614, 0.402], ["O", 0.6567, 0.0518, 0.534], ["Ta", 0.0513, 0.3663, 0.5456], ["Ho", 0.6495, 0.2934, 0.1455], ["Ho", 0.7789, 0.7117, 0.5397], ["Ho", 0.7992, 0.372, 0.3902], ["O", 0.6042, 0.6219, 0.1517], ["O", 0.8599, 0.0452, 0.7004], ["O", 0.2068, 0.2765, 0.5512], ["Ta", 0.6642, 0.3781, 0.6947], ["O", 0.2024, 0.5822, 0.9774], ["Ho", 0.2114, 0.08, 0.5269], ["Ta", 0.0086, 0.9328, 0.6983], ["O", 0.5, 0.1743, 0.0735], ["O", 0.9681, 0.8555, 0.8439], ["O", 0.6109, 0.3478, 0.3233], ["O", 0.8375, 0.6908, 0.7316], ["O", 0.1962, 0.4935, 0.5026], ["O", 0.6367, 0.5429, 0.5987], ["Ho", 0.5276, 0.895, 0.4746], ["Ho", 0.0685, 0.1823, 0.2378], ["O", 0.4376, 0.6256, 0.9351], ["O", 0.9594, 0.5118, 0.5238], ["O", 0.3783, 0.7843, 0.7407], ["Ho", 0.2543, 0.699, 0.5667], ["O", 0.6946, 0.2248, 0.7881], ["O", 0.2701, 0.4997, 0.2684], ["O", 0.332, 0.1965, 0.3938], ["O", 0.3161, 0.3373, 0.8835], ["Ho", 0.9168, 0.2264, 0.7686], ["Ta", 0.2831, 0.6657, 0.8502], ["O", 0.7596, 0.5624, 0.3752], ["O", 0.419, 0.4091, 0.4571], ["O", 0.493, 0.0516, 0.8455], ["O", 0.7313, 0.4414, 0.0271], ["O", 0.1996, 0.031, 0.2031], ["Ta", 0.5829, 0.5499, 0.0021], ["O", 0.8506, 0.7512, 0.0375], ["Ho", 0.4916, 0.2587, 0.8877], ["O", 0.1441, 0.6551, 0.7448], ["Ta", 0.802, 0.0283, 0.2027], ["O", 0.9606, 0.6934, 0.2461], ["O", 0.511, 0.0475, 0.341], ["O", 0.4876, 0.2891, 0.6766], ["O", 0.8575, 0.3362, 0.1961], ["Ho", 0.3101, 0.3809, 0.6918], ["Ho", 0.8524, 0.054, 0.4874], ["Ta", 0.9082, 0.4113, 0.0472], ["Ho", 0.322, 0.9669, 0.7758], ["O", 0.0429, 0.4792, 0.1348], ["Ho", 0.2831, 0.4237, 0.0673], ["O", 0.8281, 0.4082, 0.7305], ["O", 0.3987, 0.9372, 0.0997], ["O", 0.9616, 0.0329, 0.1537], ["O", 0.6484, 0.7599, 0.3969], ["Ho", 0.3806, 0.1151, 0.2184], ["O", 0.2472, 0.8213, 0.9194], ["Ho", 0.6548, 0.0256, 0.725], ["O", 0.6629, 0.6741, 0.8956]]}, "structure_after_r2scan": {"lattice_angstrom": [[10.959, -0.058, 0.117], [-0.058, 10.908, -0.029], [0.117, -0.029, 11.25]], "sites_fractional": [["O", 0.3959, 0.0305, 0.5959], ["Ho", 0.5404, 0.6688, 0.7335], ["O", 0.1485, 0.7391, 0.4082], ["O", 0.5725, 0.4558, 0.8294], ["Ho", 0.5211, 0.1967, 0.4793], ["Ho", 0.0363, 0.6686, 0.061], ["O", 0.8402, 0.1528, 0.3199], ["O", 0.6926, 0.9025, 0.1598], ["O", 0.8546, 0.9081, 0.3293], ["O", 0.1729, 0.8911, 0.6341], ["Ho", 0.5838, 0.995, 0.0243], ["O", 0.4325, 0.7083, 0.4969], ["Ta", 0.8093, 0.783, 0.8859], ["O", 0.9308, 0.5523, 0.9358], ["Ta", 0.2749, 0.3667, 0.3809], ["Ho", 0.5544, 0.5688, 0.4227], ["Ho", 0.0818, 0.5675, 0.3381], ["O", 0.7212, 0.9272, 0.8862], ["Ho", 0.0577, 0.8717, 0.3021], ["O", 0.9314, 0.8623, 0.5593], ["Ta", 0.2415, 0.9384, 0.0574], ["Ho", 0.7601, 0.7272, 0.2383], ["O", 0.6745, 0.3195, 0.5376], ["O", 0.6396, 0.8255, 0.6462], ["O", 0.1409, 0.8136, 0.1325], ["O", 0.0866, 0.094, 0.6971], ["O", 0.2332, 0.0605, 0.9456], ["O", 0.07, 0.3763, 0.7128], ["O", 0.2474, 0.2761, 0.2099], ["O", 0.0667, 0.35, 0.3661], ["Ho", 0.9703, 0.5522, 0.7515], ["O", 0.3561, 0.5646, 0.7153], ["O", 0.479, 0.4163, 0.056], ["O", 0.9467, 0.2786, 0.9479], ["O", 0.7295, 0.1265, 0.0879], ["O", 0.9211, 0.2507, 0.5448], ["O", 0.0647, 0.0545, 0.4061], ["O", 0.6624, 0.0545, 0.5307], ["Ta", 0.0444, 0.373, 0.5439], ["Ho", 0.6401, 0.2995, 0.1367], ["Ho", 0.7856, 0.7005, 0.5439], ["Ho", 0.7912, 0.3554, 0.3825], ["O", 0.6067, 0.6247, 0.1471], ["O", 0.8611, 0.0413, 0.6946], ["O", 0.2031, 0.2818, 0.5467], ["Ta", 0.6581, 0.3777, 0.6952], ["O", 0.2044, 0.585, 0.9772], ["Ho", 0.2154, 0.0804, 0.5305], ["Ta", 0.0101, 0.931, 0.694], ["O", 0.4977, 0.1732, 0.07], ["O", 0.9754, 0.86, 0.8427], ["O", 0.6096, 0.3001, 0.3183], ["O", 0.8409, 0.6964, 0.7335], ["O", 0.1942, 0.4977, 0.4992], ["O", 0.6372, 0.5532, 0.6037], ["Ho", 0.5312, 0.891, 0.481], ["Ho", 0.0675, 0.1749, 0.2499], ["O", 0.4392, 0.6368, 0.9291], ["O", 0.9577, 0.5247, 0.5313], ["O", 0.38, 0.7899, 0.74], ["Ho", 0.2507, 0.6983, 0.5675], ["O", 0.691, 0.2228, 0.7793], ["O", 0.2632, 0.5005, 0.2677], ["O", 0.3297, 0.1925, 0.3963], ["O", 0.3046, 0.3364, 0.887], ["Ho", 0.9142, 0.2266, 0.7617], ["Ta", 0.2823, 0.6692, 0.8483], ["O", 0.7533, 0.5504, 0.3722], ["O", 0.423, 0.4099, 0.4456], ["O", 0.4952, 0.0494, 0.8475], ["O", 0.7254, 0.4438, 0.0145], ["O", 0.2035, 0.0272, 0.2079], ["Ta", 0.5794, 0.554, 0.0001], ["O", 0.8568, 0.7582, 0.0404], ["Ho", 0.4807, 0.2587, 0.8882], ["O", 0.143, 0.6542, 0.7441], ["Ta", 0.8121, 0.0278, 0.2007], ["O", 0.961, 0.6884, 0.2456], ["O", 0.5015, 0.0328, 0.3493], ["O", 0.4756, 0.2911, 0.6815], ["O", 0.8407, 0.3484, 0.187], ["Ho", 0.297, 0.3806, 0.7007], ["Ho", 0.8588, 0.0468, 0.4859], ["Ta", 0.9034, 0.4097, 0.04], ["Ho", 0.322, 0.9728, 0.7782], ["O", 0.0476, 0.4693, 0.1233], ["Ho", 0.2684, 0.4212, 0.0714], ["O", 0.824, 0.4103, 0.728], ["O", 0.4043, 0.9348, 0.0986], ["O", 0.9707, 0.0274, 0.1438], ["O", 0.657, 0.7576, 0.4058], ["Ho", 0.3858, 0.1115, 0.2242], ["O", 0.2418, 0.8272, 0.9157], ["Ho", 0.6537, 0.0207, 0.7217], ["O", 0.6661, 0.6787, 0.8964]]}, "run_times": ["r²SCAN and HSE06 on the channel's crystal in our DFT code (8 atoms): 8 s on 16 vCPUs (Intel Xeon).", "melt, quench and vibrations of the glass with PET-MAD, 6 runs (95 atoms): 1,827 to 1,907 s each on 4 vCPUs (AMD EPYC).", "r²SCAN relaxation of the glass in our DFT code, 6 runs (95 atoms): 103 to 598 s each on 16 vCPUs (AMD EPYC).", "levels of the glass in our DFT code, once with HSE06 and twice with dielectric-dependent PBE0, 6 runs (95 atoms): 207 to 459 s each on 16 vCPUs (AMD EPYC, Intel Xeon).", "melt and quench of the insulator on the channel with PET-MAD, 10 runs (264 atoms): 748 to 2,140 s each on 16 vCPUs (AMD EPYC, Intel Xeon).", "r²SCAN relaxation of the stack in our DFT code, 10 runs (360 atoms): 237 to 390 s each on 16 vCPUs (AMD EPYC, Intel Xeon)."]}